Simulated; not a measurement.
{"formula": "YPdPtAg", "space_group": "Pmmm", "property": "relaxed structure and formation energy", "method": {"name": "r²SCAN", "program": "our DFT code", "known_error": "On alloys and other crystals with few anions or none in our tests, it missed measured formation enthalpies by 0.05 eV per atom and volumes by 1.5% on average. Its competing phases and elements may have used any of our builds. Put on one zero, their energies agreed within 0.13 meV per atom in nine of ten, but about one magnetic run in fifty ended in another state."}, "notes": ["A learned potential took the relaxation's first steps, and DFT finished it. No distortion of lower symmetry was looked for, except any that an order of spins or orbitals brings, so the crystal may be unstable against one.", "The values with spin–orbit coupling rest on a further run, with no atom moved. All the others leave it out. In our tests on six compounds, our DFT code and VASP differed by 0.01 eV per atom on average in the coupling's effect on the formation energy.", "The hull is built from a list of measured and predicted phases of these elements, in the same method. Most of those were relaxed by a learned potential and then loosely by DFT, which in a few left the potential's cell as it was.", "In our tests the cohesive energies of 22 transition metals missed by 0.4 eV per atom on average, and a compound carries its elements' errors in proportion.", "The states at the Fermi level are averaged over about 0.1 eV.", "The formation energy is relative to hcp Y (ferromagnetic in r²SCAN, unlike the real metal; the moments lower that metal by about 40 meV per Y atom), fcc Pd (ferromagnetic in r²SCAN, unlike the real metal; the moments lower that metal by about 10 meV per Pd atom), fcc Pt and fcc Ag.", "Our list of phases has no other structure of this formula, so none was compared."], "structure": {"cell": {"a": 3.947, "b": 4.2, "c": 4.321}, "sites": [["Y", "1a", 0, 0, 0], ["Pd", "1d", 0.5, 0, 0.5], ["Pt", "1f", 0.5, 0.5, 0], ["Ag", "1g", 0, 0.5, 0.5]], "relaxed_in": "r²SCAN", "before_relaxation": {"source": "a calculated one from the Alexandria database", "space_group": "Pmmm", "cell": {"a": 4.005, "b": 4.202, "c": 4.373}, "sites": [["Y", "1a", 0, 0, 0], ["Pd", "1d", 0.5, 0, 0.5], ["Pt", "1f", 0.5, 0.5, 0], ["Ag", "1g", 0, 0.5, 0.5]]}}, "values": {"formation_energy_eV_per_atom": -0.782, "energy_above_hull_meV_per_atom": 49, "cohesive_energy_eV_per_atom": 4.97, "band_gap_eV": 0.0, "states_at_fermi_level_per_eV_per_atom": 0.18, "unenhanced_sommerfeld_coefficient_mJ_per_K2_per_mol_of_atoms": 0.42, "density_g_per_cm3": 11.55, "volume_Å3_per_atom": 17.91, "magnetic_order": "none", "formation_energy_with_spin_orbit_eV_per_atom": -0.76, "band_gap_with_spin_orbit_eV": 0.0, "states_at_fermi_level_with_spin_orbit_per_eV_per_atom": 0.17, "dimensions_of_bonding": 3, "is_polar": false, "nearest_neighbours_Å": {"Pd–Ag": 2.88, "Y–Pt": 2.88}, "neighbours": {"Y": "4 Pt at 2.88 Å, 4 Pd at 2.93 Å and 4 Ag at 3.01 Å [cuboctahedron]", "Pd": "4 Ag at 2.88 Å, 4 Y at 2.93 Å and 4 Pt at 3.01 Å [cuboctahedron]", "Pt": "4 Y at 2.88 Å, 4 Ag at 2.93 Å and 4 Pd at 3.01 Å [cuboctahedron]", "Ag": "4 Pd at 2.88 Å, 4 Pt at 2.93 Å and 4 Y at 3.01 Å [cuboctahedron]"}, "shortest_distances_of_other_pairs_Å": {"Y–Y": 3.95, "Pd–Pd": 3.95, "Pt–Pt": 3.95, "Ag–Ag": 3.95}, "lowest_mixture_of_other_formulas": [{"formula": "Y2Pd5Ag", "space_group": "Pbam", "share_of_atoms": 0.4, "formation_energy_eV_per_atom": -0.826, "structure_is_by_analogy": true}, {"formula": "YPt2", "space_group": "Cmcm", "share_of_atoms": 0.225, "formation_energy_eV_per_atom": -1.216, "structure_is_from": "our own calculations"}, {"formula": "Ag", "share_of_atoms": 0.2}, {"formula": "Y3Pt4", "space_group": "R-3", "share_of_atoms": 0.175, "formation_energy_eV_per_atom": -1.296, "structure_is_by_analogy": true}], "energy_above_that_mixture_meV_per_atom": 49}, "notes_on_the_results": {"notes": ["The YPt₂ in the mixture lies 45 meV per atom below a measured form, which is in space group Fd-3m (COD 2310882).", "No lower state came from starting with parallel spins."]}, "run_times": {"relaxation_and_ground_state": ["The learned potential PET-MAD, first guess at the structure, which DFT may not use (4 atoms): 15 s on 4 vCPUs (AMD EPYC).", "Our DFT code, r²SCAN single point, 4 runs (4 atoms): from 7 s (128 k-points, spin-polarised) to 12 s (432 k-points, spin-polarised, light settings) on 4 vCPUs (Intel Xeon), summing to 35 s.", "Our DFT code, r²SCAN relaxation (4 atoms, 504 k-points, 6 steps): 12 s on 4 vCPUs (AMD EPYC).", "Our DFT code, r²SCAN relaxation (4 atoms, 2,904 k-points, 5 steps): 13 s on 16 vCPUs (AMD EPYC).", "Our DFT code, r²SCAN single point with band energies (4 atoms, 640 k-points, bands at 498 k-points): 16 s on 4 vCPUs (AMD EPYC).", "Our DFT code, r²SCAN single point with density of states (4 atoms, 2,000 k-points): 29 s on 4 vCPUs (Intel Xeon).", "Our DFT code, r²SCAN+SOC single point with density of states (4 atoms, 2,000 k-points): 25 s on 16 vCPUs (AMD EPYC).", "Together these used 17 vCPU-minutes."]}}